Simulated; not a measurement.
{"material": "monolayer h-BN on Au(111)", "family": "monolayer boron nitride on conductors", "design": {"channel": "h-BN", "contact": "Au", "face": null}, "system": "monolayer h-BN on Au(111)", "channel": "h-BN", "contact": "Au", "contact_structure": "fcc", "contact_face": "(111)", "method": "One unstrained sheet on a slab of the contact, relaxed in r²SCAN+rVV10 by our DFT code, with 0.1 eV of Gaussian smearing, from a structure that the learned potential PET-MAD had chosen and relaxed. The free sheet's HSE06 band edges, with spin–orbit shifts from r²SCAN in VASP, are placed by the electrostatic potential at the sheet's innermost atoms. The values are the cells' weighted mean.", "check_against_measurements": {"summary": "Against published spectra on nine clean conductors (graphite, and faces of Cu, Ni, Pt, Ir, Rh and Ru, such as those of Fernandez et al.), the hole barriers were all too low, by 0.49 eV on average. The change from one contact to another was 0.40 eV off (root mean square), against 0.93 for predicting no change, or 0.39 against 0.52 without Ni. Rh counts at the upper of its two bands, and Ru at an upper band that was read by eye from a figure of Brugger et al. (2008). With the value that they state, the change is 1.14 eV off, against 1.44. A tenth measured contact gave no result. The other properties, the metallic compounds and the layered conductors but graphite weren't compared. These figures are from single relaxations, with no second start close to the contact.", "properties": {"hole barrier": {"bar": "missed, with an error in a change of 1.14 eV if Ru counts at its source's own value, against a bar of 0.40 and 1.44 for predicting no change, though the least resolved change rests on the 0.40 eV that its upper band gives", "least_change_taken_as_resolved": "0.4 eV"}}}, "known_limit": "A grown sheet's large moiré, with its tightly and loosely bound regions, isn't represented. Free h-BN's calculated conduction edge lies at Γ and near the vacuum level, so it is probably a diffuse state outside the sheet, which a contact would move. It was shifted rigidly all the same. The barrier to the sheet's own band at K is about 0.5 eV higher. The relaxation finds one minimum, from a learned potential's choice, though the sheet may have both a close one and a distant one.", "limits": "This is an ideal, clean and static contact to an undoped sheet, unlike a metal that is evaporated straight onto one. The free sheet's edges are moved rigidly, which leaves out the contact's screening of the gap and the mixing of their states. Barriers read from transistors can be far lower. Only pure Fe, Co and Ni have spin, and no charge density wave is looked for. The sheet can shift one thin slab's work function by up to about 0.3 eV.", "definitions": "The electron barrier is the sheet's conduction edge less the Fermi level, and the hole barrier the Fermi level less its valence edge. The spacing is between the two facing planes of atoms. The work of separation parts the two without letting either relax.", "free_sheet": {"structure": "honeycomb", "lattice_A": [2.499, 2.499], "ionisation_energy_eV": 6.576, "electron_affinity_eV": 0.955}, "values": {"electron_barrier_eV": 3.515, "hole_barrier_eV": 2.106, "work_function_of_slab_underside_eV": 5.29, "vacuum_level_change_on_adding_sheet_eV": -0.725, "rigid_work_of_separation_J_per_m2": 0.437, "spacing_between_outer_planes_A": 3.321}, "cells": [{"contact_thickness": "4 planes", "contact_strains": [-0.0045, -0.0045], "area_A2": 21.64, "weight": 0.5, "values": {"electron_barrier_eV": 3.527, "hole_barrier_eV": 2.094, "work_function_of_slab_underside_eV": 5.299, "vacuum_level_change_on_adding_sheet_eV": -0.723, "rigid_work_of_separation_J_per_m2": 0.434, "spacing_between_outer_planes_A": 3.324}, "largest_force_eV_per_A": 0.005, "structure_from_learned_potential": {"cell_A": [[4.999, 0.0, 0.0], [-2.499, 4.329, 0.0], [0.0, 0.0, 24.807]], "symbols": ["B", "N", "B", "N", "B", "N", "B", "N", "Au", "Au", "Au", "Au", "Au", "Au", "Au", "Au", "Au", "Au", "Au", "Au"], "positions_A": [[2.407, 2.164, 17.8], [2.407, 3.607, 17.803], [1.157, 4.328, 17.796], [1.157, 5.771, 17.806], [4.906, 2.162, 17.799], [4.906, 3.606, 17.802], [3.657, 4.328, 17.797], [3.657, 5.771, 17.807], [0.003, 0.001, 14.381], [2.502, 1.441, 14.38], [0.003, 2.888, 14.382], [1.666, 2.886, 11.918], [1.666, 0.0, 11.918], [-0.833, 1.443, 11.918], [0.833, 1.443, 9.478], [3.333, 2.886, 9.478], [0.833, 4.329, 9.478], [4.999, 0.0, 7.0], [2.499, 1.443, 7.0], [0.0, 2.886, 7.0]]}, "structure_after_dft": {"cell_A": [[4.999, 0.0, 0.0], [-2.499, 4.329, 0.0], [0.0, 0.0, 24.807]], "symbols": ["B", "N", "B", "N", "B", "N", "B", "N", "Au", "Au", "Au", "Au", "Au", "Au", "Au", "Au", "Au", "Au", "Au", "Au"], "positions_A": [[2.408, 2.163, 17.685], [2.408, 3.606, 17.689], [1.158, 4.328, 17.685], [1.158, 5.77, 17.694], [4.907, 2.162, 17.685], [4.907, 3.606, 17.689], [3.658, 4.328, 17.685], [3.658, 5.77, 17.695], [-0.0, 0.001, 14.365], [2.499, 1.444, 14.362], [-0.0, 2.885, 14.366], [1.666, 2.886, 11.948], [1.666, 0.0, 11.948], [-0.833, 1.443, 11.948], [0.833, 1.443, 9.577], [3.333, 2.886, 9.577], [0.833, 4.329, 9.577], [4.999, 0.0, 7.163], [2.499, 1.443, 7.163], [0.0, 2.886, 7.163]]}}, {"contact_thickness": "5 planes", "contact_strains": [-0.0045, -0.0045], "area_A2": 21.64, "weight": 0.5, "values": {"electron_barrier_eV": 3.504, "hole_barrier_eV": 2.117, "work_function_of_slab_underside_eV": 5.282, "vacuum_level_change_on_adding_sheet_eV": -0.727, "rigid_work_of_separation_J_per_m2": 0.44, "spacing_between_outer_planes_A": 3.318}, "largest_force_eV_per_A": 0.003, "structure_from_learned_potential": {"cell_A": [[4.999, 0.0, 0.0], [-2.499, 4.329, 0.0], [0.0, 0.0, 27.253]], "symbols": ["B", "N", "B", "N", "B", "N", "B", "N", "Au", "Au", "Au", "Au", "Au", "Au", "Au", "Au", "Au", "Au", "Au", "Au", "Au", "Au", "Au"], "positions_A": [[1.729, 2.803, 20.245], [1.729, 4.246, 20.252], [0.48, 4.967, 20.246], [0.479, 6.41, 20.252], [4.228, 2.803, 20.246], [4.228, 4.246, 20.252], [2.979, 4.968, 20.246], [2.978, 6.411, 20.253], [0.003, -0.006, 16.815], [2.503, 1.44, 16.815], [0.006, 2.882, 16.815], [1.666, 2.886, 14.348], [1.666, 0.0, 14.348], [-0.833, 1.443, 14.348], [0.833, 1.443, 11.918], [3.333, 2.886, 11.918], [0.833, 4.329, 11.918], [4.999, 0.0, 9.483], [2.499, 1.443, 9.483], [0.0, 2.886, 9.483], [1.666, 2.886, 7.0], [1.666, 0.0, 7.0], [-0.833, 1.443, 7.0]]}, "structure_after_dft": {"cell_A": [[4.999, 0.0, 0.0], [-2.499, 4.329, 0.0], [0.0, 0.0, 27.253]], "symbols": ["B", "N", "B", "N", "B", "N", "B", "N", "Au", "Au", "Au", "Au", "Au", "Au", "Au", "Au", "Au", "Au", "Au", "Au", "Au", "Au", "Au"], "positions_A": [[1.729, 2.801, 20.071], [1.729, 4.244, 20.075], [0.479, 4.965, 20.071], [0.479, 6.409, 20.076], [4.228, 2.802, 20.071], [4.228, 4.244, 20.082], [2.979, 4.966, 20.071], [2.979, 6.409, 20.077], [0.002, 0.001, 16.758], [2.5, 1.442, 16.757], [0.0, 2.887, 16.756], [1.666, 2.886, 14.357], [1.666, 0.0, 14.357], [-0.833, 1.443, 14.357], [0.833, 1.443, 11.999], [3.333, 2.886, 11.999], [0.833, 4.329, 11.999], [4.999, 0.0, 9.64], [2.499, 1.443, 9.64], [0.0, 2.886, 9.64], [1.666, 2.886, 7.239], [1.666, 0.0, 7.239], [-0.833, 1.443, 7.239]]}}], "run_times": ["starting structure from the learned potential PET-MAD, 2 runs (20 to 23 atoms): 22 to 24 s each on 16 vCPUs (AMD EPYC).", "r²SCAN+rVV10 relaxation in our DFT code, 2 runs (20 to 23 atoms): 43 to 156 s each on 16 vCPUs (AMD EPYC).", "r²SCAN+rVV10 single point in our DFT code, 2 runs (20 to 23 atoms): 28 to 113 s each on 16 vCPUs (AMD EPYC).", "r²SCAN+rVV10 single points on the whole and its two parts in our DFT code, 2 runs (20 to 23 atoms): 22 to 109 s each on 16 vCPUs (AMD EPYC)."]}